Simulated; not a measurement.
{"formula": "Sr3Zr2Nb2O12", "space_group": "R-3m", "property": "orbital make-up of the electronic states", "method": {"name": "r²SCAN, with Löwdin's projections of the states", "program": "our DFT code", "known_error": "In our tests on 61 crystals, our DFT code and VASP agreed within 0.05 eV on a centre and 1 point on a share nine times in ten, but another choice of orbitals often changes a share by 10 to 60% of itself, and typically moves a centre by 0.1 eV, or by 0.3 for an early metal's d and 0.7 for a metal's p."}, "notes": ["Our DFT code projects the states on free atoms' orbitals, made orthogonal by Löwdin's method, and our own script averages over energy, so counts and shares are approximate.", "A shell's centre is the mean energy of the middle 80% of its filled states, over all its element's atoms, and its marks are the means around their 10% and 90% points. Its count includes its share of the bonds, so a formally empty shell has one too.", "What a shell has below the lowest energy that is counted, as in the 2s bands of N, O and F, is left out, so its count can be short.", "Energies are from the valence-band top, and states are counted down to −12 eV. A shell may have gaps between its marks, so its centre is a mean and needn't be a level. Weight in a distant band can pull a mark far out, and the centre too.", "The shares of the highest filled and the lowest empty state are means over any states that are degenerate with them. Those within 0.3 eV can differ, since a flatter band nearby can outweigh that state.", "The rest of the states lies in shells that aren't named, such as most elements' outer s, or in no orbital, as between the atoms. Most metals' empty p shells aren't projected on, so their neighbours' counts and shares take in part of that weight.", "The empty d shell of Sr is projected on for the shares, and not for the counts.", "The d shell of Sr is wide enough to take in part of the neighbours' states, so its weight in the filled states can be too high.", "The remaining notes are on the crystal's structure and ground state.", "The gap in r²SCAN is typically 20 to 30% too narrow, by our tests."], "values": {"filled_shells": {"Zr 4d": {"electrons_per_atom": 1.8, "centre_eV": -3.06, "lower_mark_eV": -4.3, "upper_mark_eV": -1.7}, "Nb 4d": {"electrons_per_atom": 2.5, "centre_eV": -3.78, "lower_mark_eV": -4.9, "upper_mark_eV": -2.3}, "O 2p": {"electrons_per_atom": 5.0, "centre_eV": -2.1, "lower_mark_eV": -4.1, "upper_mark_eV": -0.6}}, "shares_within_0.3_eV_of_the_valence_band_top_percent": {"O 2p": 98, "Sr 4d": 1, "the rest": 1}, "shares_within_0.3_eV_of_the_conduction_band_bottom_percent": {"Nb 4d": 70, "Zr 4d": 15, "O 2p": 9, "Sr 4d": 3, "the rest": 2}, "shares_of_the_highest_filled_state_percent": {"O 2p": 99, "the rest": 1}, "shares_of_the_lowest_empty_state_percent": {"Nb 4d": 68, "Zr 4d": 16, "O 2p": 7, "Sr 4d": 4, "the rest": 4}}, "structure": {"cell": {"a": 5.764, "c": 27.771}, "sites": [["Sr", "3a", 0, 0, 0], ["Sr", "6c", 0, 0, 0.2494], ["Zr", "6c", 0, 0, 0.3779], ["Nb", "6c", 0, 0, 0.1269], ["O", "9d", 0.5, 0, 0.5], ["O", "9e", 0.5, 0, 0], ["O", "18h", 0.1554, 0.8446, 0.0829]], "relaxed_in": "r²SCAN", "starting_structure": "a calculated one from the Materials Project"}, "ground_state": {"method": "r²SCAN", "program": "our DFT code", "energy_above_hull_meV_per_atom": 65, "magnetic_order": "none"}, "run_times": {"this_property": ["Our DFT code, r²SCAN single point with density of states, 2 runs (19 atoms, 5×5×5 k-mesh, 11×11×11 k-mesh for the density of states): 25 to 31 s each on 16 vCPUs (AMD EPYC).", "Of these, the runs added for the analysis of the shells (methods run: r²SCAN) used 8.3 vCPU-minutes.", "Of these, the runs added for the analysis of the band edges (methods run: r²SCAN) used 6.7 vCPU-minutes.", "A calculation may also rest on runs that weren't added for it."]}}